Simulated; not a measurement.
{"formula": "VCrAl", "space_group": "I4mm", "property": "magnetic ordering temperature, exchange couplings and magnons", "method": {"name": "r²SCAN linear response, with a classical Monte Carlo", "program": "The DFT code and UppASD 6.0.2"}, "notes": ["The spins are turned slightly, with all the electrons free to relax, and the energy is mapped on E = −Σ J e·e over pairs of unit vectors, so a positive J favours parallel spins.", "The Curie–Weiss temperature is much rougher than an ordering temperature, and can have the wrong sign where couplings compete.", "A coupling's neighbours are the number of such pairs that an atom of its first site has, on average.", "With the same couplings, quantum spins S would have mean-field and Curie–Weiss temperatures (S + 1)/S times as large as these classical ones.", "The remaining notes are on the crystal's structure and ground state.", "r²SCAN can choose the wrong magnetic order, or give one to a crystal that really has none."], "caution": "The crystal's structure or ground state is in some doubt; see the notes after the results.", "structure": {"cell": {"a": 3.125, "c": 8.598}, "sites": [["V", "2a", 0, 0, 0], ["Cr", "2a", 0, 0, 0.358], ["Al", "2a", 0, 0, 0.6826]], "relaxed_in": "r²SCAN", "starting_structure": "a calculated one from the Open Quantum Materials Database"}, "values": {"curie_temperature_K": 1940, "mean_field_temperature_K": 2910, "curie_weiss_temperature_K": -4610, "model_keeps_the_order": true, "magnon_bandwidth_meV": 860, "mean_spins_with_what_they_induce_μB": {"V": 1.96, "Cr": 1.96}, "chief_couplings": [{"pair": "V–Cr", "distance_Å": 2.52, "neighbours": 4, "spins": "opposed", "J_meV": -178.3}, {"pair": "V–Cr", "distance_Å": 3.08, "neighbours": 1, "spins": "opposed", "J_meV": -120.0}, {"pair": "V–Cr", "distance_Å": 5.09, "neighbours": 8, "spins": "opposed", "J_meV": -8.4}, {"pair": "V–Cr", "distance_Å": 5.39, "neighbours": 4, "spins": "opposed", "J_meV": -10.3}, {"pair": "V–V", "distance_Å": 3.13, "neighbours": 4, "spins": "parallel", "J_meV": -16.5}, {"pair": "Cr–Cr", "distance_Å": 3.13, "neighbours": 4, "spins": "parallel", "J_meV": -30.5}, {"pair": "Cr–Cr", "distance_Å": 4.83, "neighbours": 8, "spins": "parallel", "J_meV": -13.8}]}, "ground_state": {"method": "r²SCAN", "program": "dft", "energy_above_hull_meV_per_atom": null, "magnetic_order": "ferrimagnetic"}, "notes_on_the_results": {"notes": ["In this calculation it is an insulator, with a gap of 0.31 eV. That is judged on a k-mesh, between whose points so narrow a gap may close. The moment on Al (0.10 μB) counts as induced, and not as a spin. Induced moments are by Hirshfeld's partitioning.", "All of one atom's couplings add up to: V +832, Cr +666 meV. In such a sum each counts as positive where it favours this order. The model fades them out between 7 and 14 Å, and each sum is of the faded ones, though the chief couplings are given whole. In the model, parallel spins lie 970 meV per spin above this order, with the structure held.", "In the model this order is stable against every small turn, so no spiral, canting or other order lies lower.", "The magnons are from linear spin-wave theory without anisotropy, and long waves travel at 220 km/s in the fastest direction and 180 in the slowest. The highest magnons lie above this calculation's gap of about 0.31 eV, though the theory assumes that they lie far below the electrons' own excitations. So their bandwidth may be far too high.", "The response is on a k-mesh of 864 points, with a smearing of 0.05 eV.", "For Cr, Mn, Fe and Ni, r²SCAN's couplings are usually too strong (judging by Alaei et al., arXiv:2504.15764). Classical spins order too low, which partly hides that in the temperature.", "The remaining notes are on the crystal's structure and ground state.", "The energy above the hull isn't given, since it didn't pass our checks.", "Calculated moments can open a gap as narrow as this crystal's in one that is really a metal, as r²SCAN's do in TaSe₂, though a real gap may also be wider."]}, "run_times": {"this_property": ["r²SCAN single point (3 atoms, 400 k-points, spin-polarised, light settings): 6 s on 4 vCPUs (AMD EPYC).", "r²SCAN single point with exchange couplings (3 atoms, 864 k-points, spin-polarised): 2.3 min on 4 vCPUs (Intel Xeon).", "UppASD, classical Heisenberg Monte Carlo temperature scan with the model's ground state and spin waves (2 spins and 537 couplings per cell, supercells of some thousands of spins): 4.7 min on 2 vCPUs (AMD EPYC).", "Together these used 19 vCPU-minutes."]}}